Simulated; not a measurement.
{"formula": "La6MoO12", "space_group": "R-3", "property": "infrared spectrum", "method": {"name": "r²SCAN, from the harmonic vibrations at Γ and the Born charges", "program": "dft", "known_error": "In our tests of r²SCAN on 200 measured infrared and Raman lines of 41 crystals, half of the frequencies were within 1.6% and nine in ten within 7%, soft ones worst, but no intensity was compared with a measurement."}, "notes": ["By symmetry, the optical modes are 9Ag + 9Eg, seen in Raman spectra alone; and 9Au + 9Eu, seen in infrared spectra alone.", "The lines are at their harmonic, transverse frequencies. Stability away from Γ wasn't calculated. Only some are described one by one, mostly the strongest. Intensities are areas, averaged over directions and for a mole of the formula as it's written. A relative one has the largest as 100, and is null where symmetry forbids the line. Brackets give the direction of the field that is absorbed. Only the main shares of the kinetic energy are given. A line with no motion named may still stretch bonds.", "The remaining notes are on the crystal's structure and ground state.", "The gap in r²SCAN is typically 20 to 30% too narrow, by our tests."], "structure": {"cell": {"a": 10.295, "c": 9.936}, "sites": [["La", "18f", 0.0481, 0.2565, 0.6487], ["Mo", "3a", 0, 0, 0], ["O", "18f", 0.0374, 0.2276, 0.4045], ["O", "18f", 0.0404, 0.1754, 0.8939]], "relaxed_in": "r²SCAN", "starting_structure": "a calculated one from the Alexandria database"}, "values": {"infrared_active_lines": 18, "strongest_line_cm-1": 311, "its_intensity_km_per_mol": 6920, "total_intensity_km_per_mol": 23177, "highest_polar_longitudinal_frequency_cm-1": 632, "lines": [{"frequency_cm-1": 84, "symmetry": "Eg", "relative_intensity": null, "raman_active": true, "kinetic_energy": "La 95%"}, {"frequency_cm-1": 102, "symmetry": "Eu (⊥ c)", "relative_intensity": 19, "raman_active": false, "kinetic_energy": "La 88%"}, {"frequency_cm-1": 131, "symmetry": "Eu (⊥ c)", "relative_intensity": 30, "raman_active": false, "kinetic_energy": "O 49%, La 28%, Mo 23%", "motion": "shifts MoO₆ groups"}, {"frequency_cm-1": 250, "symmetry": "Au (∥ c)", "relative_intensity": 48, "raman_active": false, "kinetic_energy": "O 87%", "motion": "stretches La–O"}, {"frequency_cm-1": 280, "symmetry": "Au (∥ c)", "relative_intensity": 25, "raman_active": false, "kinetic_energy": "O 93%", "motion": "stretches La–O"}, {"frequency_cm-1": 280, "symmetry": "Eu (⊥ c)", "relative_intensity": 55, "raman_active": false, "kinetic_energy": "O 86%", "motion": "stretches La–O"}, {"frequency_cm-1": 311, "symmetry": "Eu (⊥ c)", "relative_intensity": 100, "raman_active": false, "kinetic_energy": "O 76%", "motion": "stretches La–O"}, {"frequency_cm-1": 465, "symmetry": "Eu (⊥ c)", "relative_intensity": 14, "raman_active": false, "kinetic_energy": "O 98%", "motion": "stretches La–O"}, {"frequency_cm-1": 525, "symmetry": "Eu (⊥ c)", "relative_intensity": 11, "raman_active": false, "kinetic_energy": "O 98%", "motion": "stretches La–O"}, {"frequency_cm-1": 722, "symmetry": "Ag", "relative_intensity": null, "raman_active": true, "kinetic_energy": "O 100%", "motion": "stretches Mo–O symmetrically"}], "all_absorbing_lines_cm-1": [96, 102, 131, 154, 167, 189, 213, 250, 280, 280, 311, 328, 349, 356, 384, 465, 510, 525], "their_relative_intensities": [0, 19, 30, 7, 2, 0, 2, 48, 25, 55, 100, 8, 4, 0, 5, 14, 5, 11]}, "ground_state": {"method": "r²SCAN", "program": "dft", "energy_above_hull_meV_per_atom": 8, "magnetic_order": "none"}, "notes_on_the_results": {"notes": ["The Born charges, as means over directions and each element's atoms, are 4.21 for La, 7.91 for Mo and −2.77 for O."]}, "run_times": {"this_property": ["r²SCAN DFPT Γ-point phonons, permittivity and Born charges with their ground state (19 atoms, 54 k-points): 4.1 min on 16 vCPUs (AMD EPYC)."]}}